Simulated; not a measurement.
{"formula": "Sr3BiTe4", "space_group": "I4/mmm", "property": "Bader charges", "method": {"name": "r²SCAN+rVV10, with Bader's analysis of the density", "program": "our DFT code", "known_error": "In our tests on over 100 crystals, our DFT code's and VASP's mean charges of an element differed by 0.01 e in the median, and by about 0.3 e at most, in perchlorates, where our DFT code's match a calculation with all the electrons."}, "notes": ["Sites are numbered by element in the order of the structure's list, and are given only where an element's atoms differ by 0.05 e or more.", "A Bader charge is not an oxidation state: in a salt it's usually smaller, and in an alloy it also counts how the atoms share the space.", "Our own script averages the atoms' charges, and gives any maximum of the density on a bond between two like atoms of a non-metal or metalloid to those atoms.", "Electrons between the atoms, as in an electride, count as an atom's unless the density has a maximum there.", "The values leave out spin–orbit coupling."], "values": {"mean_charges_e": {"Sr": 1.48, "Bi": 0.5, "Te": -1.24}, "charges_of_unlike_sites_e": {"Te1": -1.16, "Te2": -1.32}, "mean_basin_volumes_Å3": {"Sr": 20.6, "Bi": 31.9, "Te": 49.2}}, "structure": {"cell": {"a": 6.652, "c": 13.127}, "sites": [["Sr", "2a", 0, 0, 0], ["Sr", "4d", 0, 0.5, 0.25], ["Bi", "2b", 0, 0, 0.5], ["Te", "4c", 0, 0.5, 0], ["Te", "4e", 0, 0, 0.2565]], "relaxed_in": "r²SCAN+rVV10", "starting_structure": "a calculated one from the Alexandria database"}, "ground_state": {"method": "r²SCAN+rVV10", "program": "our DFT code", "energy_above_hull_meV_per_atom": 78, "magnetic_order": "none"}, "run_times": {"this_property": ["Our DFT code, r²SCAN+rVV10 single point with Bader charges (8 atoms, 392 k-points): 64 s on 4 vCPUs (Intel Xeon)."]}}